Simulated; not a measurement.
{"formula": "Y4MgAg5", "space_group": "P4/mmm", "property": "orbital make-up of the electronic states", "method": {"name": "r²SCAN, with Löwdin's projections of the states", "program": "our DFT code", "known_error": "In our tests on 61 crystals, our DFT code and VASP agreed within 0.05 eV on a centre and 1 point on a share nine times in ten, but another choice of orbitals often changes a share by 10 to 60% of itself, and typically moves a centre by 0.1 eV, or by 0.3 for an early metal's d and 0.7 for a metal's p."}, "notes": ["Our DFT code projects the states on free atoms' orbitals, made orthogonal by Löwdin's method, and our own script averages over energy, so counts and shares are approximate.", "A shell's centre is the mean energy of the middle 80% of its filled states, over all its element's atoms, and its marks are the means around their 10% and 90% points. Its count includes its share of the bonds, so a formally empty shell has one too.", "Energies are from the Fermi level, and states are counted down to −12 eV, or −17 for Y 4d. A shell may have gaps between its marks, so its centre is a mean and needn't be a level. Weight in a distant band can pull a mark far out, and the centre too.", "Densities of states are of both spins, and are converged to about 5%, except beside narrow peaks and in dips. Those at the Fermi level are averaged over about 0.1 eV, so beside a steep edge they take in its tail.", "The rest of the states lies in shells that aren't named, such as most elements' outer s, or in no orbital, as between the atoms. Most metals' empty p shells aren't projected on, so their neighbours' counts and shares take in part of that weight.", "The d shell of Y is wide enough to take in part of the neighbours' states, so its weight in the filled states and at the Fermi level can be too high."], "structure": {"cell": {"a": 3.576, "c": 17.826}, "sites": [["Y", "2g", 0, 0, 0.1904], ["Y", "2g", 0, 0, 0.3967], ["Mg", "1a", 0, 0, 0], ["Ag", "1d", 0.5, 0.5, 0.5], ["Ag", "2h", 0.5, 0.5, 0.0866], ["Ag", "2h", 0.5, 0.5, 0.2935]], "relaxed_in": "r²SCAN", "starting_structure": "a calculated one from the Alexandria database"}, "values": {"filled_shells": {"Y 4d": {"electrons_per_atom": 2.2, "centre_eV": -1.93, "lower_mark_eV": -5.3, "upper_mark_eV": -0.2}, "Ag 4d": {"electrons_per_atom": 9.8, "centre_eV": -5.24, "lower_mark_eV": -5.6, "upper_mark_eV": -4.7}}, "states_at_the_fermi_level_per_eV_per_atom": 0.59, "mean_states_per_eV_per_atom_in_ranges_from_the_fermi_level": {"−1.5 to 0 eV": 0.51, "−0.3 to 0 eV": 0.59, "0 to 0.3 eV": 0.63, "0 to 1.5 eV": 0.75}, "shares_at_the_fermi_level_percent": {"Y 4d": 61, "Ag 4d": 5, "the rest": 35}, "states_at_the_fermi_level_per_eV_per_atom_of_its_element": {"Y 4d": 0.9, "Ag 4d": 0.057}}, "ground_state": {"method": "r²SCAN", "program": "our DFT code", "energy_above_hull_meV_per_atom": 26, "magnetic_order": "none"}, "notes_on_the_results": {"notes": ["Within 1.5 eV of the Fermi level the density of states, per eV and atom and averaged over about 0.1 eV, is highest (1.41) at +0.60 eV. It stays above half of that from +0.33 to +0.78 eV. Within 1.5 eV of the Fermi level it is lowest (0.29) at the lower end of that range."]}, "run_times": {"this_property": ["Our DFT code, r²SCAN single point with density of states (10 atoms, 300 k-points, 1,296-point k-mesh for the density of states): 18 s on 16 vCPUs (AMD EPYC)."]}}